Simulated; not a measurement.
{"formula": "Si", "space_group": "Fd-3m", "property": "point defect", "of": {"defect": "Cd on Si's site"}, "method": {"name": "DD-RSH-CAM supercell at one k-point, with the atoms relaxed from where r²SCAN left them after a search in PBEsol, and corrected for its size, with r²SCAN's changes of energy in a larger supercell of 128 atoms", "program": "VASP 6.6.1, with our DFT code for the band gap and the permittivities, our DFT code for the step to the valence-band top, and pydefect 0.10.1 for the correction", "known_error": "This sort of defect wasn't checked systematically, but donors' levels deeper than 0.1 eV were 0.4 eV from measured ones on average, and anion vacancies' 0.2 eV; those tests had no larger supercell and no relaxation in the hybrid. This method failed a later check on impurities in Si. It missed 2 of 9 measured levels, and we allowed at most a fifth. With each missed one put at a band edge, it was off by 11% of the gap on average, and a guess of mid-gap by 25%. That leaves out 24 more, which it hadn't settled or hadn't been run for. Any check of this hybrid's levels against measurement, here or in the notes, used r²SCAN's step from the supercell's highest filled level to the valence-band top. None was repeated with the hybrid's own step, which is used here. That step is calculated in our DFT code, and is taken to be the same in VASP."}, "notes": ["Only the nearest neighbours are listed, so longer bonds may be left out."], "caution": "Some of these results are doubtful; see the notes after them.", "values": {"host_band_gap_eV": 1.08, "stable_charges": [1, 0, -1, -2], "transition_levels": [{"charges": "+1/0", "above_valence_band_eV": 0.28, "below_conduction_band_eV": 0.8}, {"charges": "0/-1", "above_valence_band_eV": 0.59, "below_conduction_band_eV": 0.5}, {"charges": "-1/-2", "above_valence_band_eV": 1.07, "below_conduction_band_eV": 0.01}], "capture_of_a_carrier": {"charge_before": -1, "captures": "hole", "zero_phonon_line_eV": 0.59, "relaxation_energy_eV": 0.09, "mean_phonon_energy_meV": 46, "huang_rhys_factor": null, "classical_barrier_to_nonradiative_capture_eV": null, "emission_peak_if_radiative_eV": 0.49, "emission_width_at_300_K_eV": 0.18}}, "measured": ["Measured on Si (Fd-3m): defect level above the valence band 0.5 eV (for Cd, acceptor, substitutional).", "Measured on Si (Fd-3m): defect level above the valence band 0.55 eV (for Cd, double acceptor, singly charged level).", "Measured on Si (Fd-3m): defect level above the valence band 0.5 eV (for Cd, acceptor, substitutional, activation energy).", "Measured on Si (Fd-3m): defect level above the valence band 0.55 eV (for Cd, double acceptor, (0/-), substitutional).", "Measured on Si (Fd-3m): defect level above the valence band 0.55 eV (for Cd, acceptor).", "Measured on Si (Fd-3m): defect level below the conduction band 0.45 eV (for Cd, acceptor).", "Measured on Si (Fd-3m): defect level below the conduction band 0.45 eV (for Cd, double acceptor, substitutional).", "Measured on Si (Fd-3m): defect level below the conduction band 0.45 eV (for Cd, double acceptor, doubly charged level)."], "structure": {"origin_choice": 2, "cell": {"a": 5.444}, "sites": [["Si", "8a", 0.125, 0.125, 0.125]], "relaxed_in": "r²SCAN", "starting_structure": "a measured one from the Crystallography Open Database"}, "ground_state": {"method": "r²SCAN", "program": "our DFT code", "energy_above_hull_meV_per_atom": 0, "magnetic_order": "none"}, "notes_on_the_results": {"notes": ["Charges from +2 to −2 were calculated, in a supercell of 54 atoms whose images lie 11.5 Å apart. There, at one mean-value k-point, away from Γ, VASP relaxed 14 defect structures with PBEsol, and then, with r²SCAN, the best at each charge that the defect held. A relaxation stops, often at its first step in the second functional, once it is predicted to gain under 4 meV more in the first or 8 meV in the second, and that gain is counted. One that runs out of steps may have up to 50 meV left. The size correction (after Kumagai and Oba) uses a static permittivity of 11.7.", "VASP then relaxed the perfect cell and five of the defect's structures in DD-RSH-CAM, on the same lattice. The perfect cell's atoms hardly moved. The valence-band top is the perfect cell's highest level, moved by DD-RSH-CAM's own step from its k-point to the true top, and the gap of 1.1 eV is DD-RSH-CAM's by our DFT code. The step from the perfect cell's highest filled level to the valence-band top is 0.21 eV, by two DD-RSH-CAM runs in our DFT code on r²SCAN's structures: the perfect supercell at its one k-point, and the crystal's own cell on a k-mesh. Having only one k-point shifts that level, usually downwards through the exact exchange, and counting the step from it cancels that error. DD-RSH-CAM's share of exact exchange falls from 100% at short range to 8% at long range, which is the inverse of the crystal's electronic permittivity, and is half way between at 0.4 Å.", "With r²SCAN, VASP also relaxed the states that are stable or nearly so in a larger supercell, of 128 atoms whose images lie 15.4 Å apart, and corrected them likewise. That changed their energies by +0.11 eV at +2, +0.14 eV at +1, +0.15 eV at 0, +0.02 eV at −1 and −0.15 eV at −2. DD-RSH-CAM wasn't run in that cell, and its energies at those charges are given the same changes. A still larger cell might move a level by up to as much again, either way.", "As the Fermi level rises through the gap, the defect's charge goes from +1 to 0, then −1, then −2. (+1/0) lies 0.28 eV above the valence-band top and 0.80 eV below the conduction-band bottom. (0/−1) lies 0.59 eV above the valence-band top and 0.50 eV below the conduction-band bottom. (−1/−2) lies 1.07 eV above the valence-band top and 0.01 eV below the conduction-band bottom.", "Counting from the valence-band top, the study from r²SCAN's energies, in HSE06's gap of 1.1 eV, has (0/−1) at 0.67 eV; (−1/−2) at 1.14 eV. That puts (0/−1) 0.47 eV and (−1/−2) 0.01 eV below HSE06's conduction-band bottom. Not all of that study's levels are settled.", "At a charge of −2, it has 4 Si at 2.46 Å, where Si had 4 Si at 2.36 Å. At a charge of −1, with one unpaired electron and 63% of the atoms' spin on two Si and one Cd, it has 4 Si at 2.47 to 2.54 Å, where Si had 4 Si at 2.36 Å. At a charge of 0, it has 4 Si at 2.46 to 2.61 Å, where Si had 4 Si at 2.36 Å. At a charge of +1, with one unpaired electron and 58% of the atoms' spin on three Si and one Cd, it has 4 Si at 2.49 to 2.67 Å, where Si had 4 Si at 2.36 Å.", "The defect's own relaxation in DD-RSH-CAM gained 0.05 eV at +2, 0.04 eV at +1, 0.03 eV at 0, 0.02 eV at −1 and 0.01 eV at −2.", "At a charge of −1 the defect can capture a hole from the valence-band top, which frees 0.59 eV. The atoms then move, by 0.9 amu^½ Å in mass-weighted distance, and give 0.09 eV to phonons, so the emission peaks at 0.49 eV. By the forces that set off that motion, the phonons' mean energy is 46 meV. That makes the band 0.16 eV wide at half its height in the cold, and 0.18 eV at 300 K. The classical barrier to capture and the Huang–Rhys factor are too sensitive to the small forces that were left on the initial structure to be given. Any error in DD-RSH-CAM's gap passes into these energies. Stiff modes rule the phonons' mean energy, so a Huang–Rhys factor made from it would be a lower bound. This hybrid's light wasn't checked against measurement.", "That near the conduction-band bottom, and at so high a charge, (−1/−2) may not lie in the gap at all, given the error of the correction for the cell's size.", "In r²SCAN another spin lay about as low at a charge of 0. The hybrid wasn't run with that spin, so such a charge may be more stable than it seems here.", "The functionals r²SCAN, HSE06 and DD-RSH-CAM agree that this defect can turn negative (an acceptor level), but not on whether it can also turn positive (a donor level): in r²SCAN it is stable at a charge of 0, −1 and −2; in HSE06 and DD-RSH-CAM at +1, 0, −1 and −2. A level counts here however deep it is, and needn't dope the crystal. In r²SCAN a state at a disputed charge isn't counted, so that difference may not be real. Further charges may be stable in r²SCAN. Of the levels that can be compared, (−1/−2) differs most: r²SCAN, HSE06 and DD-RSH-CAM put it 99%, 90% and 99% of the way up their gaps, and differ by 9% of the gap. Levels that aren't settled in r²SCAN are left out of this comparison, and the functionals may differ more on those. These results aren't independent: each hybrid starts from r²SCAN's structures and spins and tries no other charge, and r²SCAN takes HSE06's band edges.", "The remaining notes are on the crystal's structure and ground state.", "At its size, the gap in r²SCAN is typically 20 to 40% too narrow, by our tests, and can be under half the real one."]}, "run_times": {"this_property": ["Our DFT code, r²SCAN DFPT permittivity and Born charges with their ground state (2 atoms, 7×7×7 k-mesh, 12×12×12 k-mesh for the density and further k-points of its own for the field's response): 10 s on 4 vCPUs (Intel Xeon).", "Our DFT code, RPA@r²SCAN dielectric matrix at one q-point with its ground state (2 atoms, 2×2×2 k-mesh, 362 empty bands, 150 eV screening cutoff): 2 s on 4 vCPUs (Intel Xeon).", "Our DFT code, DD-RSH-CAM single point (2 atoms, 7×7×7 k-mesh): 3 s on 16 vCPUs (Intel Xeon).", "Our DFT code, DD-RSH-CAM's screened stand-in single point with band energies (2 atoms, 7×7×7 k-mesh, bands at 3 k-points): 5 s on 16 vCPUs (Intel Xeon).", "Our DFT code, r²SCAN single point (2 atoms, 6×6×6 k-mesh): 5 s on 4 vCPUs (Intel Xeon).", "Our DFT code, HSE06 single point with band energies (2 atoms, 7×7×7 k-mesh, bands at 3 k-points): 4 s on 16 vCPUs (Intel Xeon).", "Our DFT code, r²SCAN single point with band energies (2 atoms, 432 k-points, bands at 4 k-points): 5 s on 4 vCPUs (Intel Xeon).", "Our DFT code, r²SCAN DFPT Γ-point phonons, permittivity and Born charges with their ground state (2 atoms, 7×7×7 k-mesh, 12×12×12 k-mesh for the density and further k-points of its own for the field's response): 14 s on 4 vCPUs (Intel Xeon).", "pydefect, finite-size charge corrections, 23 runs: 2 to 3 s each on 4 vCPUs (AMD EPYC), summing to 53 s.", "Our DFT code, DD-RSH-CAM single point of the perfect supercell for the step to the valence-band top (54 atoms, 1 k-point): 14 s on 16 vCPUs (Intel Xeon).", "Our DFT code, DD-RSH-CAM single point with band edges for the step to the valence-band top (2 atoms, 576 k-points): 33 s on 16 vCPUs (Intel Xeon).", "Its runs, timed or not, include those on the perfect crystal, and the semilocal search for the defect's structures."]}}